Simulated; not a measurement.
{"formula": "Ba2CaF6", "space_group": "Immm", "property": "point defect", "of": {"defect": "Nd on Ca's site"}, "method": {"name": "r²SCAN supercell at one k-point, searched from several starting structures in PBEsol, corrected for its size, and set against HSE06's band edges, with the 4f electrons of Nd held in the core, as many as Nd³⁺ has", "program": "VASP 6.6.1, with our DFT code for the band edges and the permittivity, and pydefect 0.10.1 for the correction", "known_error": "This sort of defect wasn't checked systematically, but donors' levels deeper than 0.1 eV were 0.4 eV from measured ones on average, and anion vacancies' 0.6 eV; any level at which the 4f shell of Nd gains or loses an electron is missing, and so is any charge that needs one; formation energies were 0.5 eV off for Schottky and Frenkel pairs, nearly all in halides, and a like calculation of neutral oxygen vacancies was 0.8 eV off."}, "notes": ["Charges from +1 to −3 were calculated, in a supercell of 72 atoms whose images lie 10.3 Å apart. There, at one mean-value k-point, away from Γ, VASP relaxed 22 defect structures with PBEsol, and then, with r²SCAN, the best at each charge that the defect held. A relaxation stops, often at its first step in the second functional, once it is predicted to gain under 4 meV more in the first or 8 meV in the second, and that gain is counted. One that runs out of steps may have up to 50 meV left. The size correction (after Kumagai and Oba) uses a static permittivity of 7.6 to 11.1 by axis.", "The remaining notes are on the crystal's structure and ground state.", "The gap of a halide in r²SCAN is typically 25 to 35% too narrow, by our tests."], "caution": "Some of these results are doubtful; see the notes after them.", "values": {"host_band_gap_eV": 8.66, "stable_charges": [1, 0, -1], "further_charges_may_be_stable": true, "transition_levels": [{"charges": "+1/0", "above_valence_band_eV": 7.68, "below_conduction_band_eV": 0.98}, {"charges": "0/-1", "above_valence_band_eV": 8.36, "below_conduction_band_eV": 0.3}], "formation_energy_with_fermi_level_at_valence_band_top_eV": {"+1": -7.16, "0": 0.52, "-1": 8.87}, "formation_energy_with_fermi_level_in_mid_gap_eV": -2.83, "growth_for_these_energies": {"favours_the_defect": "most", "chemical_potentials_from_elements_at_0_K_eV": {"Nd": 0.0, "Ca": -0.7}, "in_equilibrium_with": ["the phases into which the crystal would decompose, in its place", "elemental Nd", "solid BaF₂ from the Materials Project", "solid CaF₂ from the Materials Project", "solid Ba₄Nd₃F₁₇ from the Materials Project"]}, "unpaired_electrons_outside_4f_shells": {"+1": 0, "0": 1, "-1": null}, "capture_of_a_carrier": {"charge_before": 0, "captures": "hole", "zero_phonon_line_eV": 7.68, "relaxation_energy_eV": 1.53, "mean_phonon_energy_meV": 36, "huang_rhys_factor": 42.8, "classical_barrier_to_nonradiative_capture_eV": 6.16, "emission_peak_if_radiative_eV": 6.15, "emission_width_at_300_K_eV": 0.71}}, "structure": {"cell": {"a": 4.219, "b": 5.993, "c": 12.493}, "sites": [["Ba", "4i", 0, 0, 0.3368], ["Ca", "2a", 0, 0, 0], ["F", "4h", 0, 0.278, 0.5], ["F", "8l", 0, 0.2347, 0.1536]], "relaxed_in": "r²SCAN", "starting_structure": "a calculated one from the Alexandria database"}, "ground_state": {"method": "r²SCAN", "program": "our DFT code", "energy_above_hull_meV_per_atom": 43, "magnetic_order": "none"}, "notes_on_the_results": {"notes": ["Aligned by the mean electrostatic potential, HSE06's valence-band top lies 1.02 eV below r²SCAN's, and its conduction-band bottom 0.39 eV above r²SCAN's, whose gap is 7.25 eV with the supercell's settings. Unless it is said below, a deep level stays put while those edges move, so its depth changes by that edge's shift.", "At a charge of +1, it has 8 F at 2.39 Å, where Ca had 8 F at 2.38 to 2.49 Å. At a charge of 0, with one unpaired electron and 44% of the atoms' spin on one Nd, it has 8 F at 2.40 to 2.47 Å, where Ca had 8 F at 2.38 to 2.49 Å. At a charge of −1, with two unpaired electrons and 41% of the atoms' spin on one Nd, it has 8 F at 2.41 to 2.62 Å, where Ca had 8 F at 2.38 to 2.49 Å. At a charge of −2, with one unpaired electron and 62% of the atoms' spin on four Ba, it has 8 F at 2.48 to 2.52 Å, where Ca had 8 F at 2.38 to 2.49 Å.", "These energies put the crystal 43 meV per atom above its competing phases of other formulas, so it is taken as level with them, which narrows the chemical potentials' range or fixes them.", "At a charge of 0 the defect can capture a hole from the valence-band top, which frees 7.68 eV. The atoms then move, by 3.7 amu^½ Å in mass-weighted distance, and give 1.53 eV to phonons, so the emission peaks at 6.15 eV. Of that relaxation, 0.53 eV is the correction for the cell's size, mostly for the ions' polarisation beyond it. The motion and its forces are only those within the cell. By the forces that set off that motion, the phonons' mean energy is 36 meV, and so the Huang–Rhys factor is 43. That makes the band 0.55 eV wide at half its height in the cold, and 0.71 eV at 300 K. The two states' parabolas cross 6.2 eV up, which is the classical barrier to capture without light. Any error in HSE06's gap passes into these energies. Stiff modes rule the phonons' mean energy, so the Huang–Rhys factor is a lower bound. This isn't the light of a transition within Nd's own d or f shells, which wasn't calculated. The hole is taken from its band's edge, though by this method it first traps itself in this crystal, by 2.13 eV, which would lower the zero-phonon line by as much. In our tests in GaN, this method's emission peaks were 0.15 to 0.9 eV too low.", "The spin isn't settled, since with no unpaired electrons the charge of −1 lies only about 0.05 eV higher than with two. The 4f electrons of Nd are held in the core, so any band edge, level or trapping that they would bring is left out.", "At a charge of −2, but for the move of the conduction-band bottom to HSE06's, electrons are bound hardly more deeply than in the perfect crystal, if at all, and may lie on the host. So that charge isn't counted. Whether a charge more negative than −1 is stable isn't known, since that turns on an energy that this method can't give.", "These numbers aren't settled, and are only for information. With the Fermi level at the valence-band top, the formation energy came out at 17.36 eV at a charge of −2 and 26.70 eV at −3. Counted from the valence-band top, the runs put the level (−1/−2) at 8.48 eV.", "F₂ is taken as no richer than at 1000 K and 1 bar, and all else is at 0 K. With the Fermi level less than 7.16 eV above the valence-band top its energy is below zero, so it would form until it had pushed the Fermi level back.", "The level (0/−1) lies inside r²SCAN's own conduction band, and would leave the gap if it moved with that edge to HSE06's. By this method, the last electron at a charge of −1 is bound hardly more deeply, if at all, than one that traps itself in the perfect crystal, which gains perhaps 0.68 eV with its self-interaction avoided. So it may belong or pass to the host, and that charge may not be stable. Each charge's spin was chosen at a k-point that splits degenerate levels, and in PBEsol unless another came close there, so a higher one may be the true one. Only the nearest neighbours are listed, so longer bonds may be left out. HSE06 often makes so wide a gap too narrow, by a few tenths of an eV or, in the widest, by over 2 eV, so levels may lie further from one edge or both than is given, and one just inside the true gap may be missed. The edges' error also passes into the formation energies of charged states, and of those with a shallow or localised carrier."]}, "run_times": {"this_property": ["Our DFT code, r²SCAN single point (9 atoms, 64 k-points): 6 s on 4 vCPUs (Intel Xeon).", "Our DFT code, HSE06 single point with band energies (9 atoms, 48 k-points, bands at 5 k-points): 29 s on 16 vCPUs (AMD EPYC).", "Our DFT code, r²SCAN single point with band energies (9 atoms, 135 k-points, bands at 4 k-points): 9 s on 4 vCPUs (Intel Xeon).", "Our DFT code, r²SCAN DFPT Γ-point phonons, permittivity and Born charges with their ground state (9 atoms, 64 k-points, further k-points of its own for the field's response): 17 s on 16 vCPUs (AMD EPYC).", "pydefect, finite-size charge corrections, 27 runs: 2 to 4 s each on 4 vCPUs, summing to 58 s.", "Its runs, timed or not, include those on the perfect crystal, and any on an element, but not those behind its hull of competing phases."]}}